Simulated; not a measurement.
{"formula": "Eu3Ge5", "space_group": "Cmcm", "property": "Bader charges", "method": {"name": "r²SCAN, with Bader's analysis of the density", "program": "our DFT code", "known_error": "In our tests on over 100 crystals, our DFT code's and VASP's mean charges of an element differed by 0.01 e in the median, and by about 0.3 e at most, in perchlorates, where our DFT code's match a calculation with all the electrons."}, "notes": ["Sites are numbered by element in the order of the structure's list, and are given only where an element's atoms differ by 0.05 e or more.", "A Bader charge is not an oxidation state: in a salt it's usually smaller, and in an alloy it also counts how the atoms share the space.", "Our own script averages the atoms' charges, and gives any maximum of the density on a bond between two like atoms of a non-metal or metalloid to those atoms.", "Electrons between the atoms, as in an electride, count as an atom's unless the density has a maximum there.", "The remaining notes are on the crystal's structure and ground state.", "r²SCAN puts Eu's filled 4f levels too high, which narrows the gap of a compound of divalent Eu or closes it, and its volume can be 5% too small.", "r²SCAN can choose the wrong magnetic order in a metal."], "caution": "The crystal's structure or ground state is in some doubt; see the notes after the results.", "structure": {"cell": {"a": 9.686, "b": 7.912, "c": 9.726}, "sites": [["Eu", "4c", 0, 0.153, 0.25], ["Eu", "8e", 0.2941, 0, 0], ["Ge", "4c", 0, 0.5528, 0.25], ["Ge", "8f", 0, 0.1931, 0.5593], ["Ge", "8g", 0.1914, 0.7867, 0.25]], "relaxed_in": "r²SCAN", "starting_structure": "a calculated one from the Materials Project"}, "values": {"mean_charges_e": {"Eu": 1.26, "Ge": -0.76}, "charges_of_unlike_sites_e": {"Ge1": -0.65, "Ge2": -0.76, "Ge3": -0.81}, "mean_basin_volumes_Å3": {"Eu": 20.5, "Ge": 25.0}}, "ground_state": {"method": "r²SCAN", "program": "our DFT code", "energy_above_hull_meV_per_atom": 0, "magnetic_order": "ferrimagnetic", "kind_of_order_is_decided_in_this_method": false}, "notes_on_the_results": {"notes": ["The remaining notes are on the crystal's structure and ground state.", "Only estimates put some other structures of this formula higher, so one may still be lower. They rest partly on a stored DFT result in our DFT code's r²SCAN+rVV10, shifted by a fit to the scale of our DFT code's r²SCAN, and partly on a structure that a learned potential relaxed, and DFT didn't.", "The magnetic order is undecided, since the lowest states are too close to rank with confidence."]}, "run_times": {"this_property": ["Our DFT code, r²SCAN single point with Bader charges (16 atoms, 256 k-points, spin-polarised): 2.3 min on 16 vCPUs (AMD EPYC)."]}}